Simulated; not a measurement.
{"material": "ZrO2 with Al on 6.25% of the cation sites and Ta on 6.25% of the cation sites, as a (001) film at +2% biaxial strain", "series": ["Fluorite oxides with 2 Al on cation sites and 2 Ta on cation sites, in a cell of 32 formula units, as a (001) film at +2% strain: the host changes", "ZrO2 with 2 X on cation sites and 2 Ta on cation sites, in a cell of 32 formula units, as a (001) film at +2% strain: the element X changes", "ZrO2 with 2 Al on cation sites and 2 Ta on cation sites, in a cell of 32 formula units, as a (001) film: the strain changes"], "method": "Plane-wave PAW DFT in our DFT code, with static nuclei, in a neutral periodic cell of 32 formula units, Zr28Al2Ta2O64. Structures were searched with the learned potential PET-MAD, which also proposed the steps, and relaxed on r²SCAN+rVV10's forces at the k-point (¼, ¼, ¼). Values in r²SCAN, PBEsol and LDA are each relaxed again in that functional, on its own lattice, and HSE06's are single points on the r²SCAN+rVV10 structures. Energies, gaps and charges are taken on four k-points that include Γ, after a search for lower electronic states, which also tries spin in the main method, and in the others if the gap is narrow. A gap is between the last filled and the first empty level there, a defect's included. The smooth cutoff is centred at 570 eV, or 510 eV in HSE06. The film is a bulk cell with no surfaces, whose plane is held at this strain from the same composition's stress-free polar phase (positive is tensile). It can stretch and shear out of that plane. The polar phase's long axis is a, its polar and spacer layers alternate along b, and its polar axis is c. Space groups are those of the pure oxides. Each phase was tested for a plateau by relaxing its atoms further, towards 0.001 eV/Å, and then its cell if they moved, and any fall of over 0.5 meV per formula unit was kept. The cations are in one fixed quasi-random arrangement. Coordinations are Hoppe's effective ones, with their weighted bond lengths. The search for the tetragonal phase leans against forms in which Hf and Zr lose their eighth bond, and of two searches for a sevenfold phase, one that keeps it whole is preferred to one that half collapses. Each rival phase is clamped to the same plane, in the lowest of the orientations that fit it best. The polar phase has the film's named orientation, and is listed again in its own lowest one, which is the fair match for its rivals. Lattices are in the first one's axes. The orientations that are tried follow the pure phase's shape and symmetry, so with dopants or vacancies an untried one can lie lower. The other methods keep the main one's orientations, which needn't be their lowest, as the functionals differ in how far they favour a denser one. A phase that wasn't found may last in an orientation that fits less well. Two cells' levels are lined up by the mean electrostatic potential at their O atoms. There is no vibrational, surface or interface energy.", "known_errors": ["The checks against measurements give mean differences, for r²SCAN+rVV10 unless another method is named. Our marks were set beforehand. A value's is in brackets, and changes between compositions or stresses have to be within 50% of their size, with 80% going the right way.", "The polar phase's lattice constants, against measured ones of HfO2 with Ce, Y or Zr and of ZrO2: 0.6% off on 16 values (mark 1%). This met our marks.", "The HSE06 gap, against a film of Hf0.5Zr0.5O2: 6% too high on 1 value (mark 10%). This met our marks.", "The tetragonal phase's energy over the monoclinic's at 0 K, against the heats of that change in hot HfO2 and ZrO2: 28% too high on 2 values (mark 30%); the change is 98% off. This missed our marks.", "Whether the dopants with which one lab found a high remanent polarisation (Y, La, Sr, Ba, Nd, Sm and Er) favour polar over monoclinic HfO2, at 6.25%, more than those with a low one (Al, Ga, In, Mg, Co and Ni): 42 of 42 pairs go the right way. This met our marks. The order within either group wasn't tested.", "Which way HfO2's phases move with more Y, Sr, Ba, Mg or Ce, against experiment: 5 of 6 go the right way. This met our marks. The wrong one is Mg's.", "Other dopants weren't checked, nor the effects of vacancies or strain.", "VASP's r²SCAN+rVV10 differs by 6% on 23 energies (of 36 meV per formula unit on average).", "In undoped crystals, on 33 energies (of 47 meV per formula unit on average), the differences from the RPA are 6% for r²SCAN+rVV10, 33% for r²SCAN, 13% for PBEsol, 35% for LDA and 50% for HSE06.", "A doped cell's stress-free phases are searched twice, the second time harder. So a lower form may remain.", "Another quasi-random arrangement of the dopants changed 84 energies between phases by 24% on average, and 28 meV per formula unit at most."], "doubts": ["Some of these results are doubtful; see the notes after them."], "energy_over_the_monoclinic_phase_meV_per_formula_unit": {"antipolar orthorhombic (Pbca)": {"r²SCAN+rVV10": 77.3, "r²SCAN": 100.7, "PBEsol": 91.7, "LDA": 74.5, "HSE06": 119.6, "methods_agree_on_the_sign": "yes"}, "tetragonal (P4₂/nmc)": {"r²SCAN+rVV10": 54.7, "r²SCAN": 62.3, "LDA": 69.0, "HSE06": 75.7, "methods_agree_on_the_sign": "yes among these, but there is no value in PBEsol"}, "best-oriented polar": {"r²SCAN+rVV10": 47.9, "r²SCAN": 59.0, "PBEsol": 65.7, "LDA": 57.3, "HSE06": 72.9, "methods_agree_on_the_sign": "yes"}}, "lowest_of_these": {"r²SCAN+rVV10": "monoclinic", "r²SCAN": "monoclinic", "PBEsol": "monoclinic", "LDA": "monoclinic", "HSE06": "monoclinic"}, "phases": {"polar orthorhombic (Pca2₁)": {"search": "PET-MAD relaxed 1 start, of which 0 kept this phase, and r²SCAN+rVV10 refined 1.", "not_found": "In r²SCAN+rVV10 it distorted past our own limits for counting it as that phase, or changed its variant. It ended 0.32 Å rms from the pure polar phase, with 8 atoms over 0.7 Å from its sites, and 39% of the way to the monoclinic phase. That end lies at +40.4 meV per formula unit from the monoclinic phase."}, "monoclinic (P2₁/c)": {"search": "PET-MAD relaxed 18 starts, of which 18 kept this phase, and r²SCAN+rVV10 refined 2.", "r²SCAN+rVV10": {"a_b_c_A": [5.378, 5.12, 5.108], "angles_deg": [89.6, 99.0, 90.0], "volume_per_cation_site_A3": 34.73, "by_element": {"Al": {"coordination": 5.4, "bond_A": 1.943, "bader_charge_e": 2.6}, "Zr": {"coordination": 6.5, "bond_A": 2.132, "bader_charge_e": 2.68}, "Ta": {"coordination": 6.5, "bond_A": 2.038, "bader_charge_e": 3.04}, "O": {"coordination": 3.3, "bond_A": 2.115, "bader_charge_e": -1.35}}, "mean_stress_in_the_plane_GPa": 1.0}, "r²SCAN": {"a_b_c_A": [5.401, 5.131, 5.119], "angles_deg": [89.6, 99.0, 90.0]}, "PBEsol": {"a_b_c_A": [5.362, 5.112, 5.102], "angles_deg": [89.6, 99.3, 90.0]}, "LDA": {"a_b_c_A": [5.312, 5.076, 5.065], "angles_deg": [89.6, 99.4, 90.0]}, "gap_eV": {"r²SCAN+rVV10": 4.1, "r²SCAN": 4.14, "PBEsol": 3.55, "LDA": 3.51, "HSE06": 5.19}}, "antipolar orthorhombic (Pbca)": {"search": "PET-MAD relaxed 18 starts, of which 18 kept this phase, and r²SCAN+rVV10 refined 1.", "r²SCAN+rVV10": {"a_b_c_A": [5.378, 5.12, 4.911], "angles_deg": [89.8, 90.4, 90.0], "volume_per_cation_site_A3": 33.8, "by_element": {"Al": {"coordination": 4.7, "bond_A": 1.928, "bader_charge_e": 2.59}, "Zr": {"coordination": 6.7, "bond_A": 2.159, "bader_charge_e": 2.69}, "Ta": {"coordination": 6.7, "bond_A": 2.056, "bader_charge_e": 3.04}, "O": {"coordination": 3.3, "bond_A": 2.133, "bader_charge_e": -1.35}}, "mean_stress_in_the_plane_GPa": 7.5}, "r²SCAN": {"a_b_c_A": [5.401, 5.131, 4.929], "angles_deg": [90.0, 91.0, 90.0]}, "PBEsol": {"a_b_c_A": [5.362, 5.112, 4.902], "angles_deg": [89.9, 90.4, 90.0]}, "LDA": {"a_b_c_A": [5.312, 5.076, 4.864], "angles_deg": [89.9, 90.3, 90.0]}, "gap_eV": {"r²SCAN+rVV10": 3.94, "r²SCAN": 3.92, "PBEsol": 3.44, "LDA": 3.44, "HSE06": 5.05}}, "tetragonal (P4₂/nmc)": {"search": "PET-MAD relaxed 17 starts, of which 17 kept this phase, and r²SCAN+rVV10 refined 2.", "r²SCAN+rVV10": {"a_b_c_A": [5.378, 5.12, 5.028], "angles_deg": [90.6, 88.9, 90.0], "volume_per_cation_site_A3": 34.6, "by_element": {"Al": {"coordination": 4.0, "bond_A": 1.809, "bader_charge_e": 2.58}, "Zr": {"coordination": 6.0, "bond_A": 2.128, "bader_charge_e": 2.69}, "Ta": {"coordination": 5.7, "bond_A": 1.997, "bader_charge_e": 3.02}, "O": {"coordination": 2.9, "bond_A": 2.092, "bader_charge_e": -1.35}}, "mean_stress_in_the_plane_GPa": 5.0, "rms_shift_from_the_pure_phase_A": 0.31, "share_of_Hf_and_Zr_with_eight_bonds_of_those_that_vacancies_allow": 0.25}, "r²SCAN": {"a_b_c_A": [5.401, 5.131, 5.048], "angles_deg": [90.9, 89.1, 90.0]}, "LDA": {"a_b_c_A": [5.312, 5.076, 4.975], "angles_deg": [90.6, 88.2, 90.0]}, "gap_eV": {"r²SCAN+rVV10": 4.34, "r²SCAN": 4.36, "LDA": 3.79, "HSE06": 5.46}}, "best-oriented polar": {"search": "PET-MAD relaxed 18 starts, of which 17 kept this phase, and r²SCAN+rVV10 refined 2.", "r²SCAN+rVV10": {"a_b_c_A": [5.378, 5.12, 4.973], "angles_deg": [90.8, 90.4, 90.0], "volume_per_cation_site_A3": 34.23, "by_element": {"Al": {"coordination": 5.8, "bond_A": 1.964, "bader_charge_e": 2.6}, "Zr": {"coordination": 6.3, "bond_A": 2.137, "bader_charge_e": 2.69}, "Ta": {"coordination": 6.0, "bond_A": 2.015, "bader_charge_e": 3.03}, "O": {"coordination": 3.1, "bond_A": 2.114, "bader_charge_e": -1.35}}, "mean_stress_in_the_plane_GPa": 4.5}, "r²SCAN": {"a_b_c_A": [5.401, 5.131, 4.991], "angles_deg": [90.8, 90.3, 90.0]}, "PBEsol": {"a_b_c_A": [5.362, 5.112, 4.959], "angles_deg": [90.8, 90.4, 90.0]}, "LDA": {"a_b_c_A": [5.312, 5.076, 4.916], "angles_deg": [90.8, 90.5, 90.0]}, "gap_eV": {"r²SCAN+rVV10": 4.22, "r²SCAN": 4.26, "PBEsol": 3.72, "LDA": 3.71, "HSE06": 5.34}}, "non-polar orthorhombic (Pbcn)": {"not_found": "It wasn't found without stress, so it wasn't tried as a film."}}, "r²SCAN+rVV10_structure_of_the_polar_start's_end": {"cell_A": [[10.756, 0.0, 0.0], [0.0, 10.239, 0.0], [0.726, -0.123, 9.991]], "fractional_positions": {"Al": "0.0296 0.9870 0.0154; 0.5333 0.4832 0.5147", "Zr": "0.0231 0.0155 0.4945; 0.9879 0.2310 0.2328; 0.9747 0.2309 0.7614; 0.0213 0.5119 0.9957; 0.0059 0.4794 0.5260; 0.9754 0.7422 0.2573; 0.9898 0.7460 0.7509; 0.2351 0.0132 0.2338; 0.2239 0.0173 0.7628; 0.2624 0.2772 0.0275; 0.2750 0.2457 0.4993; 0.2417 0.5099 0.7365; 0.2705 0.7430 0.9925; 0.2571 0.7726 0.5247; 0.5071 0.9791 0.0279; 0.5195 0.0120 0.4924; 0.4921 0.2468 0.2517; 0.4733 0.2390 0.7555; 0.5214 0.5147 0.9948; 0.4754 0.7310 0.2612; 0.7427 0.0118 0.2365; 0.7191 0.0173 0.7646; 0.7567 0.2728 0.0240; 0.7699 0.2405 0.4955; 0.7244 0.5173 0.2616; 0.7351 0.5118 0.7351; 0.7781 0.7489 0.0028; 0.7629 0.7741 0.5266", "Ta": "0.2193 0.5174 0.2621; 0.4884 0.7286 0.7332", "O": "0.1370 0.1359 0.1063; 0.1202 0.1466 0.3638; 0.1356 0.1434 0.6237; 0.0531 0.0887 0.8644; 0.0956 0.3941 0.1603; 0.1893 0.4112 0.4293; 0.0757 0.3996 0.6911; 0.1907 0.4187 0.9188; 0.1424 0.6418 0.1296; 0.0597 0.5932 0.3595; 0.1381 0.6328 0.6148; 0.1204 0.6493 0.8712; 0.0700 0.9070 0.1771; 0.1870 0.9095 0.4077; 0.0972 0.8893 0.6514; 0.1892 0.9098 0.9373; 0.3862 0.1249 0.1207; 0.3710 0.1081 0.3720; 0.3852 0.0980 0.6278; 0.3059 0.1562 0.8679; 0.3276 0.3645 0.2030; 0.4449 0.3460 0.4355; 0.3226 0.3426 0.6714; 0.4378 0.3491 0.9366; 0.3823 0.6040 0.1243; 0.3013 0.6500 0.3596; 0.4005 0.6048 0.6098; 0.3708 0.6072 0.8621; 0.3426 0.8611 0.1507; 0.4337 0.8428 0.4376; 0.3309 0.8352 0.6982; 0.4441 0.8312 0.9105; 0.6365 0.1350 0.1163; 0.6213 0.1491 0.3692; 0.6337 0.1404 0.6250; 0.5529 0.0973 0.8658; 0.5926 0.3919 0.1527; 0.6882 0.4088 0.4368; 0.5702 0.4051 0.6783; 0.6880 0.4169 0.9125; 0.6348 0.6453 0.1228; 0.5538 0.5904 0.3660; 0.6332 0.6358 0.6098; 0.6105 0.6486 0.8578; 0.5732 0.9029 0.1998; 0.6898 0.9190 0.4252; 0.5818 0.8801 0.6633; 0.6863 0.9094 0.9441; 0.8941 0.0993 0.1057; 0.8700 0.1047 0.3648; 0.8854 0.1059 0.6223; 0.8033 0.1604 0.8593; 0.8286 0.3456 0.1932; 0.9404 0.3337 0.4162; 0.8395 0.3599 0.6552; 0.9386 0.3451 0.9391; 0.8898 0.6035 0.1281; 0.8108 0.6508 0.3701; 0.8866 0.6201 0.6194; 0.8685 0.6101 0.8715; 0.8230 0.8413 0.1774; 0.9389 0.8471 0.4376; 0.8280 0.8534 0.7004; 0.9451 0.8478 0.9350"}}, "notes_on_the_results": {"doubts": ["The cell that is listed as tetragonal is so only on average. It has distorted with the cell's own period, and only 25% of the Hf and Zr that could have eight bonds keep them. An undistorted tetragonal phase would lie higher.", "In PBEsol, the tetragonal phase distorted past our own limits for counting it as that phase. It ended 0.50 Å rms from the pure tetragonal phase, with 5 atoms over 0.7 Å from its sites, and 15% of the way to the antipolar phase."]}, "run_times": ["one phase's search with PET-MAD, and its r²SCAN+rVV10 relaxations in our DFT code, 10 runs (96 atoms): 226 to 1,934 s each on 8 vCPUs (AMD EPYC, Intel Xeon).", "tighter r²SCAN+rVV10 relaxations of the phases in our DFT code, 5 runs (96 atoms): 54 to 111 s each on 8 vCPUs (AMD EPYC 9755, Intel Xeon).", "one phase's r²SCAN+rVV10 relaxations in our DFT code as a clamped film, with starts and steps from PET-MAD, 5 runs (96 atoms): 176 to 431 s each on 8 vCPUs (AMD EPYC 9755, Intel Xeon).", "r²SCAN+rVV10 single points in our DFT code, with a search for lower electronic states and Bader charges (96 atoms): 1,088 s on 8 vCPUs (AMD EPYC 9755).", "the phases, bands and saddle relaxed again in r²SCAN, in our DFT code, with steps from PET-MAD (96 atoms): 349 s on 8 vCPUs (AMD EPYC 9755).", "tighter r²SCAN relaxations of the phases in our DFT code (96 atoms): 224 s on 8 vCPUs (AMD EPYC 9755).", "r²SCAN single points in our DFT code, with a search for lower electronic states (96 atoms): 396 s on 8 vCPUs (AMD EPYC 9755).", "the phases, bands and saddle relaxed again in PBEsol, in our DFT code, with steps from PET-MAD (96 atoms): 307 s on 8 vCPUs (AMD EPYC 9755).", "tighter PBEsol relaxations of the phases in our DFT code (96 atoms): 157 s on 8 vCPUs (AMD EPYC 9755).", "PBEsol single points in our DFT code, with a search for lower electronic states (96 atoms): 61 s on 8 vCPUs (AMD EPYC 9755).", "the phases, bands and saddle relaxed again in LDA, in our DFT code, with steps from PET-MAD (96 atoms): 214 s on 8 vCPUs (AMD EPYC 9755).", "tighter LDA relaxations of the phases in our DFT code (96 atoms): 161 s on 8 vCPUs (AMD EPYC 9755).", "LDA single points in our DFT code, with a search for lower electronic states (96 atoms): 86 s on 8 vCPUs (AMD EPYC 9755).", "HSE06 single points in our DFT code, with a search for lower electronic states (96 atoms): 34 s on one H100."]}